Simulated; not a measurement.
{"formula": "Ce2NCl2F", "space_group": "Ibam", "property": "Bader charges", "method": {"name": "r²SCAN+U (U = 1 eV on Ce), with Bader's analysis of the density", "program": "our DFT code", "known_error": "In our tests on over 100 crystals, our DFT code's and VASP's mean charges of an element differed by 0.01 e in the median, and by about 0.3 e at most, in perchlorates, where our DFT code's match a calculation with all the electrons."}, "notes": ["A Bader charge is not an oxidation state: in a salt it's usually smaller, and in an alloy it also counts how the atoms share the space.", "Our own script averages the atoms' charges, and gives any maximum of the density on a bond between two like atoms of a non-metal or metalloid to those atoms.", "The remaining notes are on the crystal's structure and ground state.", "In our tests on UO₂, CeO₂ and CeF₃, the gap in r²SCAN+U was about 1 to 3 eV too narrow (against the measured gaps in Chen and Kaltsoyannis, J. Phys. Chem. C 126, 11426, 2022; Lukens et al., Chemical Science, 2023; and Itoh et al., Journal of Luminescence, 2009).", "r²SCAN+U can choose the wrong magnetic order, or give one to a crystal that really has none."], "caution": "The crystal's structure or ground state is in some doubt; see the notes after the results.", "values": {"mean_charges_e": {"Ce": 2.02, "N": -1.63, "Cl": -0.79, "F": -0.83}, "mean_basin_volumes_Å3": {"Ce": 19.2, "N": 13.8, "Cl": 27.2, "F": 12.4}}, "structure": {"cell": {"a": 5.887, "b": 13.796, "c": 5.86}, "sites": [["Ce", "8j", 0.2154, 0.0904, 0], ["N", "4a", 0, 0, 0.25], ["Cl", "8j", 0.2261, 0.3168, 0], ["F", "4b", 0.5, 0, 0.25]], "relaxed_in": "r²SCAN+U (U = 1 eV on Ce)", "starting_structure": "a calculated one, made by putting other elements into a structure from the Materials Project or the Crystallography Open Database and relaxing it with the learned potential PET-OMat"}, "ground_state": {"method": "r²SCAN+U", "program": "our DFT code", "energy_above_hull_meV_per_atom": 0, "magnetic_order": "antiferromagnetic", "kind_of_order_is_decided_in_this_method": false}, "notes_on_the_results": {"notes": ["The remaining notes are on the crystal's structure and ground state.", "The magnetic order is undecided, since the lowest states are too close to rank with confidence."]}, "run_times": {"this_property": ["Our DFT code, r²SCAN+U single point with Bader charges (24 atoms, 80 k-points, spin-polarised): 2.9 min on 16 vCPUs (Intel Xeon)."]}}